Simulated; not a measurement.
{"material": "amorphous Si₆₉Ti₁₃B₁₁Al₇ oxide", "nominal_atomic_percent": {"Al": 2.41, "B": 3.78, "O": 65.64, "Si": 23.71, "Ti": 4.47}, "how_its_cells_were_made": "The learned potential PET-MAD-S 1.6 cooled 6 melts of about 100 atoms (starting temperature 4100 to 4500 K) at 110 to 120 K/ps, with its pressure corrected to DFT's, to 45% of their starting temperature, and then to 300 K in a few ps. VASP, in r²SCAN+rVV10 without spin, then relaxed each glass's atoms and volume at 0 K. Springs kept the hot anions from pairing. So fast a quench leaves more disorder than a real glass has, and the composition may really crystallise or unmix.", "cell": "Number 5 of 6. One cell's values scatter about the glass's.", "atoms_in_the_cell": {"Al": 2, "B": 4, "O": 65, "Si": 23, "Ti": 5}, "structure": {"method": "A learned potential's quench, last relaxed in r²SCAN+rVV10 by our DFT code.", "cubic_cell_side_angstrom": 11.223, "positions_angstrom": {"Al": [[4.6, 0.87, 2.31], [6.0, 2.06, 8.51]], "B": [[3.79, 5.39, 11.03], [6.06, 1.1, 0.03], [4.74, 3.47, 3.65], [8.99, 2.62, 4.12]], "O": [[9.32, 9.62, 2.66], [1.4, 5.32, 2.88], [2.15, 9.48, 3.91], [1.63, 0.79, 4.22], [5.9, 4.03, 4.11], [4.92, 8.74, 4.28], [1.8, 2.93, 2.15], [10.28, 7.71, 8.82], [3.62, 10.59, 9.78], [8.9, 0.82, 9.59], [8.07, 7.78, 4.14], [3.31, 5.08, 7.12], [10.57, 10.69, 5.34], [5.11, 1.58, 0.83], [7.06, 10.03, 5.04], [7.9, 4.9, 1.27], [0.52, 10.61, 2.22], [0.57, 1.59, 6.43], [4.68, 11.1, 5.22], [2.61, 5.32, 0.67], [10.46, 6.34, 10.9], [3.21, 1.85, 6.13], [6.21, 6.57, 8.58], [8.2, 3.09, 5.12], [1.34, 9.05, 9.29], [10.62, 8.22, 4.46], [1.06, 7.32, 1.25], [0.35, 8.89, 6.89], [10.5, 8.97, 0.47], [5.6, 9.34, 8.31], [3.08, 0.05, 2.16], [3.34, 7.2, 2.55], [1.19, 0.43, 9.05], [6.54, 7.8, 6.37], [7.25, 0.55, 0.52], [4.05, 7.55, 7.47], [4.95, 5.84, 0.3], [8.75, 2.92, 2.82], [5.06, 0.67, 7.65], [0.94, 2.8, 10.71], [8.97, 8.85, 6.38], [9.26, 1.04, 6.98], [8.03, 7.01, 10.54], [5.76, 10.9, 2.85], [8.9, 5.53, 8.61], [7.63, 2.72, 8.22], [5.94, 1.12, 9.9], [3.5, 5.02, 9.77], [1.6, 3.37, 4.78], [4.53, 2.15, 3.53], [6.81, 4.72, 6.53], [2.3, 3.1, 8.41], [10.03, 1.81, 4.47], [9.82, 0.27, 0.77], [2.59, 6.99, 5.41], [6.84, 4.45, 10.07], [3.71, 4.37, 3.43], [9.82, 7.08, 2.19], [10.37, 2.76, 8.57], [1.5, 6.82, 7.9], [8.8, 2.64, 0.2], [4.99, 3.45, 8.32], [5.9, 2.25, 6.03], [3.04, 10.26, 7.53], [10.53, 4.18, 1.37]], "Si": [[10.45, 9.16, 5.78], [9.43, 8.15, 3.35], [2.15, 3.95, 3.39], [10.37, 0.98, 5.82], [10.35, 10.2, 1.54], [2.17, 6.37, 1.9], [1.79, 1.87, 5.37], [2.83, 6.62, 6.96], [9.03, 1.87, 8.36], [6.7, 3.56, 5.43], [8.66, 1.04, 11.19], [0.53, 8.08, 8.26], [9.38, 6.66, 9.69], [7.63, 8.59, 5.5], [8.96, 3.68, 1.42], [4.68, 1.2, 6.08], [1.86, 10.87, 3.08], [10.72, 7.41, 0.88], [5.65, 10.21, 4.25], [4.47, 10.48, 8.37], [2.18, 10.39, 8.96], [5.62, 7.8, 7.7], [3.55, 4.14, 8.41]], "Ti": [[0.99, 3.87, 0.86], [3.26, 8.12, 4.13], [6.84, 5.73, 0.03], [7.17, 5.0, 8.31], [0.85, 2.21, 8.97]]}}, "density": {"method": "The volume that VASP's r²SCAN+rVV10 gave after the learned potential's quench.", "known_error": "It was 4% from the measured density (root mean square) in 45 oxide glasses and dense films.", "g_per_cm3": 2.38}, "thermal_conductivity": {"method": "Calculated by the harmonic theory of Allen and Feldman, in r²SCAN+rVV10 without spin, by our plane-wave PAW DFT code. That relaxed the cell's atoms again at its volume, to 0.003 eV/Å, and found its force constants by perturbation theory, at 500 eV and Γ. They were interpolated to 4×4×4 wavevectors, with the long-ranged forces of the Born charges. A mode's diffusivity sums its couplings to the others by the heat flux, and we gave that sum's delta function a Gaussian's standard deviation of 1.5 meV, which is four spacings of the lower half of the modes. The modes have Bose–Einstein statistics, and the structure is frozen at every temperature. Anharmonicity, the long free paths of sound waves, any electrons' heat and a film's interfaces are left out.", "known_error": "It usually reads low, and it failed its check on films. For about 55 bulk oxide glasses at room temperature, it gave a median 0.8 of the measured value, and 0.65 to 1.1 for eight in ten. About a quarter of those were measured as diffusivities, which we multiplied by our own heat capacities. For 19 oxide and nitride films the median was 0.8 too, but that range was 0.5 to 1.6, and it predicted the changes between one laboratory's films no better than assuming none. In–Zn and In–Ga–Zn oxides read 0.45 to 0.75, and no oxide of Hf or Zr could be checked. Other temperatures are nearly unchecked, and the cold values can be much lower still, as Si₃N₄'s was at 100 K.", "at_300_k_w_per_m_k": 0.795, "along_x_y_and_z_at_300_k_w_per_m_k": [0.959, 0.686, 0.741], "by_temperature_w_per_m_k": {"100 K": 0.401, "150 K": 0.552, "200 K": 0.658, "250 K": 0.736, "300 K": 0.795, "400 K": 0.878, "500 K": 0.931, "600 K": 0.966}}, "dielectric_response": {"method": "Perturbation theory in r²SCAN+rVV10 by our DFT code, on a shifted 2×2×2 mesh, with the ions' part from the harmonic modes at Γ. One soft mode can dominate that part in a cell.", "known_error": "These weren't themselves checked against measurements. In 356 oxide cells both constants were a median 2% above those of a method in VASP, whose static constant erred by about 25% against measured oxides. That one was 1.6 to 1.8 times too high for five of nine films with much La or Zr, and only 0.4 to 0.6 of the four highest measured constants, those of Nb₂O₅, SrTa₂O₆, LaLuO₃ and a bismuth borate.", "electronic_dielectric_constant": 2.45, "static_dielectric_constant": 5.38, "mean_born_charges_e": {"Al": 2.72, "B": 2.33, "O": -1.71, "Si": 3.34, "Ti": 3.89}}, "run_times": ["r²SCAN+rVV10 relaxation, perturbation theory with a field and Allen–Feldman sums in our DFT code (99 atoms): 421 s on 16 vCPUs (AMD EPYC)."]}